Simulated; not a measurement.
{"formula": "Li2CdSb", "space_group": "Fm-3m", "property": "Bader charges", "method": {"name": "r²SCAN, with Bader's analysis of the density", "program": "our DFT code", "known_error": "In our tests on over 100 crystals, our DFT code's and VASP's mean charges of an element differed by 0.01 e in the median, and by about 0.3 e at most, in perchlorates, where our DFT code's match a calculation with all the electrons."}, "notes": ["A Bader charge is not an oxidation state: in a salt it's usually smaller, and in an alloy it also counts how the atoms share the space.", "Our own script averages the atoms' charges, and gives any maximum of the density on a bond between two like atoms of a non-metal or metalloid to those atoms.", "Electrons between the atoms, as in an electride, count as an atom's unless the density has a maximum there.", "The values leave out spin–orbit coupling."], "values": {"mean_charges_e": {"Li": 0.87, "Cd": -0.29, "Sb": -1.45}, "mean_basin_volumes_Å3": {"Li": 3.7, "Cd": 28.1, "Sb": 41.9}}, "structure": {"cell": {"a": 6.766}, "sites": [["Li", "8c", 0.25, 0.25, 0.25], ["Cd", "4a", 0, 0, 0], ["Sb", "4b", 0.5, 0.5, 0.5]], "relaxed_in": "r²SCAN", "starting_structure": "a calculated one from the Materials Project"}, "ground_state": {"method": "r²SCAN", "program": "our DFT code", "energy_above_hull_meV_per_atom": 112, "magnetic_order": "none"}, "run_times": {"this_property": ["Our DFT code, r²SCAN single point with Bader charges (4 atoms, 14×14×14 k-mesh): 8 s on 4 vCPUs (AMD EPYC)."]}}